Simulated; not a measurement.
{"formula": "Fe2V2O7", "space_group": "C2/m", "property": "magnetic ordering temperature, exchange couplings and magnons", "method": {"name": "r²SCAN+U (U = 2.5 eV on Fe and 1 eV on V) fit to collinear orders' energies, with a classical Monte Carlo", "program": "The DFT code and UppASD 6.0.2", "known_error": "On oxides and fluorides with a U it was mostly too low, and came within a quarter of the measured ordering temperature for 7 of 9 in our first test but only 1 of 11 in a second, where it gave 0.1 to 2 times the measured one, and it was far too high for a ferromagnetic iodide."}, "notes": ["The couplings are from the energies of collinear orders, with the relaxed crystal held. 20 runs were made, in cells of up to 22 atoms. The k-meshes have 72 to 144 points.", "The magnons are from linear spin-wave theory without anisotropy.", "The Curie–Weiss temperature is much rougher than an ordering temperature, and can have the wrong sign where couplings compete.", "A coupling's neighbours are the number of such pairs that an atom of its first site has, on average.", "With the same couplings, quantum spins S would have mean-field and Curie–Weiss temperatures (S + 1)/S times as large as these classical ones.", "With a U the couplings and magnons may still be too strong. Classical spins order too low, which can hide that in the temperature.", "The remaining notes are on the crystal's structure and ground state.", "In our tests on oxides, the gap in r²SCAN with a U missed measured ones by 0.5 eV on average, and was about as often too wide as too narrow.", "r²SCAN+U can choose the wrong magnetic order, or give one to a crystal that really has none."], "structure": {"cell": {"a": 6.408, "b": 8.749, "c": 4.922, "beta": 101.19}, "sites": [["Fe", "4g", 0, 0.3108, 0], ["V", "4i", 0.247, 0, 0.3979], ["O", "2c", 0, 0, 0.5], ["O", "4i", 0.4163, 0, 0.7199], ["O", "8j", 0.2367, 0.1638, 0.2062]], "relaxed_in": "r²SCAN+U (U = 2.5 eV on Fe and 1 eV on V)", "starting_structure": "a calculated one from the Open Quantum Materials Database"}, "values": {"neel_temperature_K": 21, "mean_field_temperature_K": 34, "curie_weiss_temperature_K": 23, "model_keeps_the_order": true, "magnon_bandwidth_meV": 8.0, "fastest_magnon_speed_km_per_s": 0.82, "slowest_magnon_speed_km_per_s": 0.49, "mean_spins_with_what_they_induce_μB": {"Fe": 4.0}, "chief_couplings": [{"pair": "Fe–Fe", "distance_Å": 3.31, "neighbours": 1, "spins": "parallel", "J_meV": 0.33}, {"pair": "Fe–Fe", "distance_Å": 3.38, "neighbours": 2, "spins": "parallel", "J_meV": 3.14}, {"pair": "Fe–Fe", "distance_Å": 4.92, "neighbours": 2, "spins": "opposed", "J_meV": -0.42}, {"pair": "Fe–Fe", "distance_Å": 5.43, "neighbours": 1, "spins": "parallel", "J_meV": -0.32}, {"pair": "Fe–Fe", "distance_Å": 5.43, "neighbours": 4, "spins": "parallel", "J_meV": 0.26}, {"pair": "Fe–Fe", "distance_Å": 5.43, "neighbours": 2, "spins": "opposed", "J_meV": -0.12}, {"pair": "Fe–Fe", "distance_Å": 5.93, "neighbours": 2, "spins": "opposed", "J_meV": 0.03}, {"pair": "Fe–Fe", "distance_Å": 6.41, "neighbours": 2, "spins": "parallel", "J_meV": 0.04}, {"pair": "Fe–Fe", "distance_Å": 6.89, "neighbours": 4, "spins": "opposed", "J_meV": 0.06}, {"pair": "Fe–Fe", "distance_Å": 7.28, "neighbours": 2, "spins": "opposed", "J_meV": 0.02}, {"pair": "Fe–Fe", "distance_Å": 7.33, "neighbours": 2, "spins": "opposed", "J_meV": -0.37}]}, "ground_state": {"method": "r²SCAN+U", "program": "dft", "energy_above_hull_meV_per_atom": 33, "magnetic_order": "antiferromagnetic"}, "notes_on_the_results": {"notes": ["They are fitted to E = −Σ J e·e over pairs of unit vectors, so a positive J favours parallel spins. There are 11 couplings, out to 7.3 Å, which take in those of longer bonds. The fit has no separate term for 2 bonds within that reach, the shortest at 6.46 Å, so their couplings are either missing or taken in by others. The fit misses the energies by 0.01 meV per spin, where those energies span 8.8 meV per spin.", "All of one atom's couplings add up to: Fe +8.86 meV. In such a sum each counts as positive where it favours this order. In the model, parallel spins lie 1.5 meV per spin above this order, with the structure held.", "In the model this order is stable against every small turn, so no spiral, canting or other order lies lower."]}, "run_times": {"this_property": ["r²SCAN+U single point, 18 runs (22 atoms, spin-polarised): from 12 s to 37 s (both of those: 72 k-points) on 16 vCPUs (AMD EPYC), summing to 6.4 min.", "r²SCAN+U single point, 2 runs (11 atoms, 144 k-points, spin-polarised): 25 to 42 s each on 4 vCPUs (AMD EPYC).", "UppASD, classical Heisenberg Monte Carlo temperature scan with the model's ground state and spin waves (4 spins and 48 couplings per cell, supercells of some thousands of spins): 25 s on 16 vCPUs (AMD EPYC).", "Together these used 1.9 vCPU-hours."]}}